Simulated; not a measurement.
{"formula": "Gd2PuO6", "space_group": "Immm", "property": "magnetic ground state among collinear orders", "method": {"name": "r²SCAN", "program": "dft", "known_error": "On compounds of Ce, Yb and the actinides in our tests, it told rightly whether a magnet has a net moment or is an antiferromagnet in 29 of 41, and gave moments to 30 of 43 that have no magnetic order."}, "notes": ["The moments are spins alone, and a site's is that within a sphere whose radius is about 0.4 of its atom's shortest bond.", "A label such as O1 counts that element's sites, in the structure's order.", "The values with spin–orbit coupling rest on a further run, with no atom moved and the spins started along c. All the others leave it out. A small change in an actinide's spin doesn't show that the coupling matters little.", "A partly filled 5f shell has several states in r²SCAN, and a calculation can end in one that is up to 0.1 eV per atom above the lowest, with another gap and another ranking of the magnetic orders.", "The moments on plutonium are the spins alone, without the orbital moment, which opposes the spin and is usually as large or larger. The real moments on plutonium, and their order, may be quite different, or they may vanish.", "r²SCAN puts the filled 5f levels of plutonium too high and the empty ones too low, so the real gap may be much wider than r²SCAN's, as it was by 1.5 to 2 eV in our tests of three dioxides."], "caution": "Some of these results are doubtful; see the notes after them.", "structure": {"cell": {"a": 3.894, "b": 5.381, "c": 11.039}, "sites": [["Gd", "4i", 0, 0, 0.3365], ["Pu", "2a", 0, 0, 0], ["O", "4h", 0, 0.2714, 0.5], ["O", "8l", 0, 0.24, 0.1536]], "relaxed_in": "r²SCAN", "starting_structure": "a calculated one, made by putting other elements into a structure from the Materials Project or the Crystallography Open Database and relaxing it with the learned potential PET-OMat"}, "values": {"magnetic_order": "ferromagnetic", "kind_of_order_is_decided_in_this_method": true, "net_moment_μB_per_formula_unit": 16.0, "magnetisation_T": 1.61, "site_moments_μB": {"Gd": 6.85, "Pu": 2.22, "O1": -0.04, "O2": -0.11}, "with_spin_orbit": {"sizes_of_spin_moments_μB": {"Gd": 6.82, "Pu": 2.04}, "net_spin_moment_μB_per_formula_unit": 15.85}, "without_it_on_the_same_k_points": {"sizes_of_spin_moments_μB": {"Gd": 6.85, "Pu": 2.22}, "net_spin_moment_μB_per_formula_unit": 16.0}, "list_of_orders": [{"order": "parallel spins", "energy_meV_per_magnetic_atom": 0}, {"order": "spins opposed in none of the Pu–Pu pairs at 3.89 Å, all at 5.38 Å, half at 6.44 Å, all of the Gd–Gd pairs at 3.61 Å and none of the Gd–Pu pairs at 3.72 Å", "energy_meV_per_magnetic_atom": 2.0}, {"order": "spins opposed in none of the Pu–Pu pairs at 3.89 Å, half at 5.38 Å, 3/4 at 6.44 Å, half of the Gd–Gd pairs at 3.61 Å and half of the Gd–Pu pairs at 3.72 Å", "energy_meV_per_magnetic_atom": 3.6}, {"order": "spins opposed in all of the Pu–Pu pairs at 3.89 Å, all at 5.38 Å, half at 6.44 Å, none of the Gd–Gd pairs at 3.61 Å and none of the Gd–Pu pairs at 3.72 Å", "energy_meV_per_magnetic_atom": 6.3}, {"order": "Gd opposed to Pu (spins opposed in none of the Pu–Pu pairs at 3.89 Å, none at 5.38 Å, none at 6.44 Å, none of the Gd–Gd pairs at 3.61 Å and all of the Gd–Pu pairs at 3.72 Å)", "energy_meV_per_magnetic_atom": 11.2}]}, "ground_state": {"method": "r²SCAN", "program": "dft", "energy_above_hull_meV_per_atom": 37}, "notes_on_the_results": {"notes": ["By their coarse meshes of k-points, the list's energies can be several meV off.", "Another structure of this formula, one built by analogy with a form of Ce₂ThO₆, in space group P-3m1, lies 18 meV per atom below the crystal.", "This is the lowest state found from 12 collinear starts. The list's distances and energies, per Gd or Pu atom, are from rougher runs with fewer k-points, on the structure relaxed from parallel spins. With the full k-points, and relaxed only where that promised a gain, the best other state lies 2.0 meV per Gd or Pu atom higher. The gap depends on the magnetic order: on the k-points of the final runs in r²SCAN, an order with opposed spins at +2.0 meV per Gd or Pu atom has a gap about 0.3 eV wider than the given order's. The list leaves out further states, from +4.3 up."]}}